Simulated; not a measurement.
{"formula": "C14H14OSe", "space_group": "P-1", "property": "electric field gradients and quadrupole couplings", "method": {"name": "r²SCAN+rVV10", "program": "dft", "known_error": "In our tests on 74 crystals, 83 quadrupole couplings of various elements lay typically 10% from the measured ones, and within 25% four times in five, though small ones can be far off."}, "notes": ["The gradients are for atoms at rest. Vzz is the tensor's principal value of largest size. A coupling is the size of eQVzz/h, for the isotope's tabulated quadrupole moment Q (Stone, IAEA, INDC(NDS)-0833, 2021). A site's number counts its element's sites in the structure's order.", "Our tests had no ²H. Where water or a CH₃, NH₃ or NH₄ group turns, a measured coupling is an average, and can be far smaller.", "The remaining notes are on the crystal's structure and ground state.", "In a crystal of molecules, the gap in r²SCAN+rVV10 was typically 35 to 45% narrower than by G₀W₀ in our tests."], "caution": "Some of these results are doubtful; see the notes after them.", "values": {"sites": {"C1": {"Vzz_1e21_V_per_m2": 1.75, "asymmetry": 0.36}, "C2": {"Vzz_1e21_V_per_m2": 0.81, "asymmetry": 0.6}, "C3": {"Vzz_1e21_V_per_m2": -3.55, "asymmetry": 0.08}, "C4": {"Vzz_1e21_V_per_m2": 2.81, "asymmetry": 0.11}, "C5": {"Vzz_1e21_V_per_m2": 0.77, "asymmetry": 0.93}, "C6": {"Vzz_1e21_V_per_m2": 1.75, "asymmetry": 0.37}, "C7": {"Vzz_1e21_V_per_m2": -2.25, "asymmetry": 0.75}, "C8": {"Vzz_1e21_V_per_m2": 2.92, "asymmetry": 0.05}, "C9": {"Vzz_1e21_V_per_m2": 3.03, "asymmetry": 0.15}, "C10": {"Vzz_1e21_V_per_m2": 2.99, "asymmetry": 0.1}, "C11": {"Vzz_1e21_V_per_m2": 2.95, "asymmetry": 0.16}, "C12": {"Vzz_1e21_V_per_m2": 2.4, "asymmetry": 0.19}, "C13": {"Vzz_1e21_V_per_m2": 2.42, "asymmetry": 0.16}, "C14": {"Vzz_1e21_V_per_m2": -2.71, "asymmetry": 0.17}, "H1": {"Vzz_1e21_V_per_m2": 2.79, "asymmetry": 0.04, "isotope": "2H", "quadrupole_coupling_size_MHz": 0.192, "highest_NQR_line_MHz": 0.146}, "H2": {"Vzz_1e21_V_per_m2": 3.52, "asymmetry": 0.14, "isotope": "2H", "quadrupole_coupling_size_MHz": 0.243, "highest_NQR_line_MHz": 0.191}, "H3": {"Vzz_1e21_V_per_m2": 2.83, "asymmetry": 0.04, "isotope": "2H", "quadrupole_coupling_size_MHz": 0.196, "highest_NQR_line_MHz": 0.149}, "H4": {"Vzz_1e21_V_per_m2": 2.76, "asymmetry": 0.03, "isotope": "2H", "quadrupole_coupling_size_MHz": 0.191, "highest_NQR_line_MHz": 0.145}, "H5": {"Vzz_1e21_V_per_m2": 2.77, "asymmetry": 0.02, "isotope": "2H", "quadrupole_coupling_size_MHz": 0.192, "highest_NQR_line_MHz": 0.145}, "H6": {"Vzz_1e21_V_per_m2": 2.84, "asymmetry": 0.07, "isotope": "2H", "quadrupole_coupling_size_MHz": 0.196, "highest_NQR_line_MHz": 0.15}, "H7": {"Vzz_1e21_V_per_m2": 2.85, "asymmetry": 0.03, "isotope": "2H", "quadrupole_coupling_size_MHz": 0.197, "highest_NQR_line_MHz": 0.149}, "H8": {"Vzz_1e21_V_per_m2": 2.9, "asymmetry": 0.06, "isotope": "2H", "quadrupole_coupling_size_MHz": 0.2, "highest_NQR_line_MHz": 0.153}, "H9": {"Vzz_1e21_V_per_m2": 2.87, "asymmetry": 0.09, "isotope": "2H", "quadrupole_coupling_size_MHz": 0.198, "highest_NQR_line_MHz": 0.153}, "H10": {"Vzz_1e21_V_per_m2": 2.79, "asymmetry": 0.03, "isotope": "2H", "quadrupole_coupling_size_MHz": 0.192, "highest_NQR_line_MHz": 0.146}, "H11": {"Vzz_1e21_V_per_m2": 2.87, "asymmetry": 0.06, "isotope": "2H", "quadrupole_coupling_size_MHz": 0.198, "highest_NQR_line_MHz": 0.151}, "H12": {"Vzz_1e21_V_per_m2": 2.83, "asymmetry": 0.06, "isotope": "2H", "quadrupole_coupling_size_MHz": 0.195, "highest_NQR_line_MHz": 0.15}, "H13": {"Vzz_1e21_V_per_m2": 2.86, "asymmetry": 0.08, "isotope": "2H", "quadrupole_coupling_size_MHz": 0.198, "highest_NQR_line_MHz": 0.152}, "H14": {"Vzz_1e21_V_per_m2": 2.87, "asymmetry": 0.07, "isotope": "2H", "quadrupole_coupling_size_MHz": 0.199, "highest_NQR_line_MHz": 0.152}, "O": {"Vzz_1e21_V_per_m2": 15.2, "asymmetry": 0.76, "Vzz_axis": "at 42° to the line to its nearest atom, an H", "isotope": "17O", "quadrupole_coupling_size_MHz": 9.38, "highest_NQR_line_MHz": 2.58}, "Se": {"Vzz_1e21_V_per_m2": -52.3, "asymmetry": 0.59}}}, "structure": {"cell": {"a": 7.071, "b": 7.818, "c": 10.988, "alpha": 84.32, "beta": 72.65, "gamma": 85.31}, "sites": [["C", "2i", -0.0059, 0.3685, 0.3039], ["C", "2i", -0.0015, 0.683, 0.2359], ["C", "2i", 0.0696, 0.2203, 0.3604], ["C", "2i", 0.0747, 0.5275, 0.3017], ["C", "2i", 0.1715, 0.643, 0.7536], ["C", "2i", 0.2179, 0.2297, 0.419], ["C", "2i", 0.2244, 0.5347, 0.3607], ["C", "2i", 0.2309, 0.1226, 0.0315], ["C", "2i", 0.2801, 0.0046, 0.9386], ["C", "2i", 0.2939, 0.3872, 0.4193], ["C", "2i", 0.3174, 0.2808, 0.0048], ["C", "2i", 0.414, 0.0446, 0.8198], ["C", "2i", 0.451, 0.3226, 0.886], ["C", "2i", 0.5021, 0.7957, 0.2065], ["H", "2i", 0.0261, 0.3474, 0.8529], ["H", "2i", 0.0775, 0.9727, 0.3787], ["H", "2i", 0.1, 0.7867, 0.2138], ["H", "2i", 0.1212, 0.6201, 0.858], ["H", "2i", 0.1449, 0.2676, 0.7042], ["H", "2i", 0.1267, 0.0909, 0.1242], ["H", "2i", 0.2329, 0.7693, 0.73], ["H", "2i", 0.2148, 0.8803, 0.9589], ["H", "2i", 0.2699, 0.1148, 0.4661], ["H", "2i", 0.2902, 0.5454, 0.719], ["H", "2i", 0.28, 0.3727, 0.0773], ["H", "2i", 0.4071, 0.3946, 0.4665], ["H", "2i", 0.4538, 0.9514, 0.7481], ["H", "2i", 0.4843, 0.5528, 0.1351], ["O", "2i", 0.0088, 0.9317, 0.6427], ["Se", "2i", 0.3297, 0.747, 0.3766]], "relaxed_in": "r²SCAN+rVV10", "starting_structure": "a measured one from the Crystallography Open Database"}, "ground_state": {"method": "r²SCAN+rVV10", "program": "dft", "energy_above_hull_meV_per_atom": 158, "magnetic_order": "none"}, "notes_on_the_results": {"notes": ["By Löwdin's projections, O's p orbital along the axis of Vzz holds 1.33 electrons, and the two across it 1.76 each on average. These counts move charge from anions to cations, so they compare only between sites with like neighbours, and to about 0.03 electron. In our tests such counts followed large changes of a gradient, but not always those of about 10%.", "Where the asymmetry is near 1, Vzz's sign and axis say little."]}, "run_times": {"this_property": ["r²SCAN+rVV10 single point with electric field gradients (60 atoms, 84 k-points): 27 s on 16 vCPUs (AMD EPYC).", "r²SCAN+rVV10 single point (60 atoms, 84 k-points): 45 s on 16 vCPUs (Intel Xeon).", "Together these used 19 vCPU-minutes."]}}